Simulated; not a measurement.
{"material": "amorphous SiO₂/largely crystalline HfO₂ with an oxide layer of La", "family": "dipole layers between amorphous silica and largely crystalline hafnia", "design": {"dopant": "La", "codopant": null, "share": 50}, "added_cations_1e14_per_cm2": {"La": 7.26}, "method": "Learned potentials made this structure. NEP89 quenched the two films, and PET-MAD relaxed them, and then, with every mass set to 25 u, melted the middle of the stack at 5000 K, held it at 3200 K for 4.5 ps, cooled it to 1400 K in 9 ps and then to 100 K, and relaxed it. r²SCAN at 500 eV (PAW, Γ point, dipole correction) then relaxed it for up to 12 steps, towards 0.12 eV/Å. Atoms tagged 0 stayed where the potentials put them, and those tagged 2 moved as one body. The undoped stacks' and crystalline oxides' values were calculated beforehand in the DFT code, with the same PAW files. A threshold shift is the vacuum step of a blank, which is the same stack with a layer of HfO₂, less this stack's.", "check_against_measurements": "This method missed its check: for six elements, differences between mean shifts were 0.32 V off, where 0.25 was allowed and predicting no change gives 0.44. That supports a large change's direction, and not its size. The other quantities are unchecked.", "limits": "There is no silicon channel, gate metal or fixed charge, and the layer was put at the interface by hand. The potentials have no explicit long-range electrostatics. PET-MAD's energies favour large dipoles more than r²SCAN's do, so it probably exaggerates differences between layers. The slab's free faces can set its gap. The melt's height is fixed by an assumed volume for each oxide, which the added thickness mostly repeats.", "note": "This is one small glass. Its step scatters from glass to glass by 0.6 to 1.2 V, depending on the layer, so only the mean of many is a prediction. A state's shares are as the DFT code divides it among the atoms, and another division would give other shares.", "zero_of_the_shifts": "The blank only adds HfO₂ to HfO₂, which should shift nothing, yet its vacuum step lies 0.26 ± 0.05 V from that of the stack with no layer, for an unknown cause. So the zero of these shifts is unsure by about that much, and those from the blank were mostly more negative than the measured ones.", "threshold_shift_of_all_cells_V": {"mean": -0.573, "standard_error": 0.06, "cells": 127, "mean_from_the_stack_with_no_layer": -0.309}, "r2SCAN": {"vacuum_step_hafnia_less_silica_eV": -0.395, "slab_gap_eV": 4.206, "highest_filled_state_shares": {"O": 0.94, "Si": 0.01, "Hf": 0.02, "La": 0.02}, "lowest_empty_state_shares": {"O": 0.64, "Si": 0.26, "Hf": 0.01, "La": 0.08}, "threshold_shift_V": -1.446, "largest_force_left_eV_per_angstrom": 0.11, "dopants": {"La": {"effective_coordination_number": 5.47, "oxygen_bond_angstrom": 2.422, "share_of_its_oxygens_on_Si": 0.45, "share_of_its_oxygens_on_Hf": 0.62}}, "Si_O_Si_bridges": 42, "oxygens_on_one_Si": 12, "O_O_bonds": 0}, "structure_from_the_learned_potentials": {"cell_angstrom": [10.5, 10.5, 30.0], "elements": "O Si O Si O O Si Si O Si O Si O O O O Si O O O O Si Si O O O Si O O O O O Si O O O O Si O O O O Si O O Si Si Si O O O Si O O Si O O O O O O Si Si O O O O O Si Si Si Si O Hf O O Hf O O O Hf Hf O O O Hf O Hf O Hf O O Hf O O O O Hf O O O O O Hf Hf O O Hf Hf O O Hf Hf O Hf O O Hf O O O O O O O O Hf O Hf O Hf O O O O O O Hf O O O Hf Hf Hf O La La La O O La La O La La O O O O O O O La O", "tags": "00111000011111000101011110011001010101110110101111110011011000000000001111222222211212111121222212111111212122222222212111122221112212121111211111111111111111111111", "positions_angstrom": [[10.264, 2.8, 5.62], [2.263, 7.018, 7.164], [2.615, 4.856, 13.125], [7.136, 0.073, 12.688], [3.258, 6.39, 11.114], [3.798, 2.827, 8.409], [10.419, 5.594, 7.66], [8.931, 3.667, 6.129], [3.517, 6.931, 6.161], [5.692, 5.814, 13.444], [4.855, 1.203, 10.308], [3.622, 2.199, 9.914], [8.184, 4.792, 11.971], [5.84, 8.9, 15.289], [2.628, 7.058, 8.745], [5.298, 7.05, 7.985], [6.586, 6.3, 8.578], [4.364, 9.535, 17.336], [7.691, 7.498, 8.642], [8.834, 7.138, 10.88], [1.378, 5.684, 6.981], [9.301, 0.424, 10.535], [7.432, 9.157, 15.256], [9.191, 1.915, 9.828], [0.296, 0.142, 11.113], [4.754, 1.205, 6.468], [3.985, 2.627, 6.805], [6.273, 9.907, 11.402], [7.26, 2.319, 17.423], [5.816, 10.239, 8.439], [1.142, 0.468, 6.25], [4.512, 6.464, 14.32], [9.658, 3.0, 8.69], [6.078, 7.921, 18.838], [2.437, 2.69, 6.257], [0.292, 4.969, 11.8], [10.167, 6.987, 8.436], [7.566, 6.159, 11.378], [3.383, 3.523, 10.84], [6.403, 1.136, 13.666], [7.506, 3.908, 5.343], [4.426, 8.782, 10.067], [5.371, 10.155, 10.065], [3.308, 9.922, 7.56], [6.644, 6.821, 12.54], [5.055, 7.336, 6.398], [1.529, 10.261, 10.162], [9.049, 7.844, 9.393], [6.577, 5.801, 10.111], [8.38, 0.645, 11.818], [9.06, 9.483, 9.663], [3.557, 4.827, 11.813], [1.452, 8.335, 6.656], [1.031, 9.946, 8.657], [3.194, 7.723, 10.118], [2.433, 1.094, 10.102], [5.306, 8.948, 6.174], [2.041, 8.766, 10.757], [5.087, 4.786, 12.314], [5.923, 6.235, 5.532], [10.247, 4.506, 8.842], [1.723, 9.815, 7.235], [6.281, 4.722, 6.104], [6.855, 5.044, 7.593], [4.933, 3.802, 6.176], [8.547, 2.899, 7.512], [9.44, 5.187, 6.439], [0.447, 2.175, 8.105], [0.943, 2.064, 6.536], [4.836, 10.209, 7.133], [8.381, 1.107, 17.248], [9.599, 4.666, 12.832], [9.564, 2.876, 18.926], [0.774, 9.067, 19.13], [0.648, 6.395, 24.594], [0.643, 8.837, 24.656], [9.397, 2.449, 24.233], [2.394, 6.444, 22.635], [4.143, 6.394, 24.592], [2.395, 1.197, 22.651], [2.394, 7.69, 24.224], [2.907, 5.121, 15.238], [7.581, 7.801, 20.922], [9.394, 9.169, 22.842], [2.571, 8.01, 18.893], [5.897, 2.449, 24.233], [4.067, 0.064, 21.016], [5.852, 1.438, 20.6], [0.667, 2.576, 20.89], [2.548, 6.652, 20.52], [5.891, 6.448, 22.635], [2.74, 0.32, 15.514], [0.647, 5.031, 23.117], [2.395, 3.915, 22.836], [7.646, 8.837, 24.657], [0.645, 3.593, 24.652], [7.746, 0.079, 21.038], [9.394, 7.693, 24.226], [7.431, 2.591, 20.246], [0.592, 8.545, 17.184], [4.296, 7.791, 20.7], [4.197, 5.298, 20.931], [2.377, 10.496, 19.012], [9.391, 6.72, 20.557], [4.145, 10.283, 23.133], [0.401, 0.056, 20.706], [9.398, 6.445, 22.638], [0.638, 4.059, 19.48], [7.646, 10.285, 23.136], [5.896, 3.919, 22.838], [7.646, 1.151, 24.61], [2.395, 2.446, 24.234], [0.645, 10.283, 23.134], [9.399, 3.915, 22.834], [7.648, 5.031, 23.115], [0.648, 1.15, 24.61], [4.143, 8.835, 24.654], [9.355, 1.486, 20.48], [4.146, 1.149, 24.609], [1.179, 4.463, 16.127], [4.195, 2.448, 20.122], [8.834, 0.362, 18.656], [1.962, 2.661, 18.647], [5.896, 9.173, 22.846], [7.648, 3.594, 24.648], [5.896, 1.201, 22.651], [5.894, 7.691, 24.224], [0.751, 7.749, 20.662], [7.562, 9.21, 19.488], [9.604, 5.457, 18.906], [4.145, 5.031, 23.117], [2.394, 9.17, 22.843], [7.749, 5.273, 20.821], [9.396, 1.196, 22.652], [9.301, 8.252, 19.124], [7.643, 6.396, 24.588], [8.164, 7.872, 15.903], [2.37, 1.428, 20.405], [0.574, 5.296, 21.072], [5.946, 0.058, 19.177], [4.144, 3.592, 24.65], [7.906, 4.145, 18.737], [4.202, 9.305, 19.302], [5.939, 6.489, 20.462], [9.542, 3.31, 13.689], [2.648, 8.49, 16.275], [10.035, 6.352, 16.277], [1.032, 6.831, 12.679], [9.707, 5.946, 13.89], [8.059, 4.885, 16.829], [6.117, 6.619, 16.504], [1.401, 2.123, 16.291], [9.554, 1.689, 16.311], [3.956, 4.098, 18.355], [4.927, 0.639, 15.809], [7.593, 10.471, 16.31], [7.86, 9.489, 13.71], [2.171, 5.332, 19.046], [6.574, 5.04, 14.556], [3.632, 3.274, 15.989], [3.821, 6.024, 16.804], [1.655, 6.835, 14.899], [7.757, 3.114, 14.97], [6.082, 5.18, 18.767]]}, "structure_after_r2SCAN": {"cell_angstrom": [10.5, 10.5, 30.0], "elements": "O Si O Si O O Si Si O Si O Si O O O O Si O O O O Si Si O O O Si O O O O O Si O O O O Si O O O O Si O O Si Si Si O O O Si O O Si O O O O O O Si Si O O O O O Si Si Si Si O Hf O O Hf O O O Hf Hf O O O Hf O Hf O Hf O O Hf O O O O Hf O O O O O Hf Hf O O Hf Hf O O Hf Hf O Hf O O Hf O O O O O O O O Hf O Hf O Hf O O O O O O Hf O O O Hf Hf Hf O La La La O O La La O La La O O O O O O O La O", "tags": "00111000011111000101011110011001010101110110101111110011011000000000001111222222211212111121222212111111212122222222212111122221112212121111211111111111111111111111", "positions_angstrom": [[10.264, 2.8, 5.62], [2.263, 7.018, 7.164], [2.557, 4.771, 12.97], [7.169, -0.002, 12.584], [3.252, 6.383, 11.061], [3.798, 2.827, 8.409], [10.419, 5.594, 7.66], [8.931, 3.667, 6.129], [3.517, 6.931, 6.161], [5.64, 5.717, 13.275], [4.868, 1.195, 10.307], [3.622, 2.165, 9.893], [8.216, 4.624, 11.777], [5.847, 8.8, 14.908], [2.628, 7.058, 8.745], [5.298, 7.05, 7.985], [6.586, 6.3, 8.578], [4.376, 9.295, 16.958], [7.691, 7.498, 8.642], [8.87, 7.072, 10.854], [1.378, 5.684, 6.981], [9.314, 0.426, 10.503], [7.436, 8.99, 14.983], [9.198, 1.91, 9.802], [0.3, 0.156, 11.103], [4.754, 1.205, 6.468], [3.985, 2.627, 6.805], [6.304, 9.838, 11.321], [7.231, 2.124, 17.037], [5.816, 10.239, 8.439], [1.142, 0.468, 6.25], [4.444, 6.422, 14.077], [9.658, 3.0, 8.69], [6.047, 7.763, 18.472], [2.437, 2.69, 6.257], [0.321, 4.857, 11.54], [10.167, 6.987, 8.436], [7.619, 6.057, 11.328], [3.298, 3.487, 10.759], [6.436, 1.033, 13.58], [7.506, 3.908, 5.343], [4.404, 8.789, 10.046], [5.364, 10.146, 10.045], [3.308, 9.922, 7.56], [6.712, 6.703, 12.498], [5.055, 7.336, 6.398], [1.526, 10.244, 10.162], [9.051, 7.832, 9.391], [6.589, 5.77, 10.082], [8.357, 0.683, 11.739], [9.08, 9.463, 9.665], [3.517, 4.795, 11.691], [1.452, 8.335, 6.656], [1.031, 9.946, 8.657], [3.188, 7.727, 10.11], [2.457, 1.044, 10.079], [5.306, 8.948, 6.174], [2.02, 8.748, 10.748], [5.062, 4.729, 12.107], [5.923, 6.235, 5.532], [10.247, 4.506, 8.842], [1.723, 9.815, 7.235], [6.281, 4.722, 6.104], [6.855, 5.044, 7.593], [4.933, 3.802, 6.176], [8.547, 2.899, 7.512], [9.44, 5.187, 6.439], [0.447, 2.175, 8.105], [0.943, 2.064, 6.536], [4.836, 10.209, 7.133], [8.38, 0.936, 16.908], [9.67, 4.466, 12.584], [9.526, 2.715, 18.535], [0.744, 8.93, 18.761], [0.616, 6.204, 24.175], [0.61, 8.646, 24.237], [9.365, 2.258, 23.814], [2.361, 6.253, 22.217], [4.111, 6.203, 24.174], [2.362, 1.006, 22.233], [2.361, 7.499, 23.806], [2.844, 5.042, 15.036], [7.556, 7.634, 20.522], [9.362, 8.978, 22.424], [2.513, 7.861, 18.518], [5.864, 2.258, 23.814], [4.051, -0.123, 20.604], [5.836, 1.243, 20.191], [0.644, 2.405, 20.485], [2.5, 6.485, 20.116], [5.859, 6.257, 22.216], [2.794, 0.257, 15.181], [0.614, 4.841, 22.698], [2.362, 3.724, 22.417], [7.613, 8.646, 24.239], [0.613, 3.403, 24.233], [7.704, -0.1, 20.628], [9.362, 7.502, 23.807], [7.407, 2.411, 19.858], [0.533, 8.525, 16.808], [4.262, 7.609, 20.311], [4.167, 5.117, 20.506], [2.364, 10.333, 18.591], [9.37, 6.553, 20.16], [4.112, 10.093, 22.715], [0.392, -0.112, 20.316], [9.365, 6.254, 22.22], [0.615, 3.88, 19.063], [7.614, 10.094, 22.717], [5.864, 3.729, 22.42], [7.614, 0.961, 24.192], [2.363, 2.256, 23.815], [0.612, 10.093, 22.715], [9.366, 3.724, 22.415], [7.616, 4.84, 22.696], [0.616, 0.959, 24.191], [4.111, 8.644, 24.235], [9.333, 1.334, 20.095], [4.114, 0.958, 24.19], [1.115, 4.358, 15.885], [4.178, 2.254, 19.725], [8.854, 0.208, 18.312], [1.938, 2.478, 18.252], [5.864, 8.982, 22.427], [7.616, 3.403, 24.229], [5.863, 1.01, 22.233], [5.862, 7.5, 23.806], [0.707, 7.579, 20.281], [7.549, 9.041, 19.085], [9.584, 5.298, 18.519], [4.112, 4.84, 22.698], [2.362, 8.979, 22.424], [7.723, 5.092, 20.413], [9.363, 1.005, 22.234], [9.276, 8.064, 18.714], [7.611, 6.206, 24.17], [8.123, 7.679, 15.606], [2.345, 1.254, 19.99], [0.535, 5.111, 20.659], [5.922, -0.102, 18.742], [4.112, 3.401, 24.231], [7.884, 3.987, 18.384], [4.174, 9.112, 18.92], [5.907, 6.32, 20.069], [9.671, 3.088, 13.387], [2.588, 8.473, 15.885], [10.003, 6.245, 16.065], [0.937, 6.742, 12.476], [9.678, 5.724, 13.664], [8.07, 4.71, 16.492], [6.034, 6.518, 16.241], [1.377, 2.007, 15.861], [9.535, 1.499, 15.947], [3.938, 3.938, 18.032], [5.002, 0.527, 15.599], [7.594, 10.229, 16.094], [7.977, 9.394, 13.495], [2.129, 5.171, 18.66], [6.422, 4.861, 14.385], [3.582, 3.204, 15.698], [3.778, 5.927, 16.556], [1.582, 6.746, 14.65], [7.827, 3.061, 14.691], [6.063, 5.032, 18.376]]}, "run_times": ["melt and quench of 2 cells with the learned potential PET-MAD, 64 runs (164 atoms): 2,375 to 5,383 s each on 4 vCPUs (AMD EPYC, Intel Xeon).", "r²SCAN relaxation, 128 runs (164 atoms): 133 to 978 s each on 16 vCPUs (AMD EPYC, Intel Xeon).", "HSE06 single point, 4 runs (164 atoms): 462 to 799 s each on 16 vCPUs (AMD EPYC, Intel Xeon)."]}